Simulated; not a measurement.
{"formula": "K3US4", "space_group": "P2/c", "property": "magnetic ordering temperature, exchange couplings and magnons", "method": {"name": "r²SCAN+rVV10 fit to collinear orders' energies, with a classical Monte Carlo", "program": "The DFT code and UppASD 6.0.2", "known_error": "Our tests had too few crystals with such spins to give its error."}, "notes": ["These values belong to the calculated collinear order, which may well not be the real one, and another order would have others.", "The couplings are from the energies of collinear orders, with the relaxed crystal held. 14 runs were made, in cells of up to 32 atoms. The k-meshes have 12 to 24 points.", "The Curie–Weiss temperature is much rougher than an ordering temperature, and can have the wrong sign where couplings compete.", "With the same couplings, quantum spins S would have mean-field and Curie–Weiss temperatures (S + 1)/S times as large as these classical ones.", "The remaining notes are on the crystal's structure and ground state.", "A partly filled 5f shell has several states in r²SCAN, and a calculation can end in one that is up to 0.1 eV per atom above the lowest, with another gap and another ranking of the magnetic orders.", "The ground state's moments on uranium are the spins alone, without the orbital moments that spin–orbit coupling brings. The real moments on uranium, and their order, may be quite different, or they may vanish.", "r²SCAN puts the filled 5f levels of uranium too high and the empty ones too low, so the real gap may be much wider than r²SCAN's.", "With spin–orbit coupling a gap in r²SCAN+rVV10 is usually too narrow, so it needn't be nearer the real one than the gap without.", "r²SCAN+rVV10 can choose the wrong magnetic order, or give one to a crystal that really has none."], "caution": "Some of these results are doubtful; see the notes after them.", "structure": {"cell": {"a": 7.674, "b": 8.683, "c": 7.171, "beta": 109.56}, "sites": [["K", "2e", 0, 0.1169, 0.25], ["K", "2e", 0, 0.613, 0.25], ["K", "2f", 0.5, 0.3852, 0.25], ["U", "2f", 0.5, 0.8773, 0.25], ["S", "4g", 0.2801, 0.3269, 0.5425], ["S", "4g", 0.3063, 0.0998, 1.0003]], "relaxed_in": "r²SCAN+rVV10", "starting_structure": "a calculated one from the Alexandria database"}, "values": {"neel_temperature_K": null}, "ground_state": {"method": "r²SCAN+rVV10", "program": "dft", "energy_above_hull_meV_per_atom": 0, "magnetic_order": "antiferromagnetic"}, "notes_on_the_results": {"notes": ["Because of the f moments of U, none of the figures below is given as a value.", "They are fitted to E = −Σ J e·e over pairs of unit vectors, so a positive J favours parallel spins. There are 5 couplings, out to 7.7 Å, which take in those of longer bonds. Of the couplings, 3 are too small to tell from none, and taken as none. The fit misses the energies by 0.07 meV per spin, where those energies span 6.9 meV per spin. So large a misfit could hide weak couplings that matter, so the results are rough. The spins are U 1.0 μB, by the orders' net moments. Spin–orbit coupling is left out, and the functional describes the f moments of U badly, so what follows may be far from the truth.", "The chief couplings in meV, each with the first atom's number of such neighbours and how their spins lie: U–U −3.33 (2 at 4.17 Å, opposed), −0.08 (2 at 7.67 Å, parallel).", "All of one atom's couplings add up to: U +6.50 meV. In such a sum each counts as positive where it favours this order. In the model, parallel spins lie 6.7 meV per spin above this order, with the structure held.", "Cooled in UppASD, the model ends in a spiral or canted state, 0.17 meV per spin below this order. That gain is 4.9% of the cooled state's energy. In that state the U–U pairs at 7.67 Å that are parallel in this order have a mean cosine of −1.00.", "In a classical Monte Carlo (UppASD) the cooled state orders at 3.9 K, against 26 K in mean field. That state isn't the collinear order that was calculated. In one direction its order has next to no stiffness, since its layers or chains are hardly coupled or since couplings cancel, and a lone layer or chain of such spins never quite orders. So the Monte Carlo's figure is only an estimate: the temperature at which the order spreads across the finite sample that was simulated, or across one of its layers. Whether and where the real crystal orders would depend on its anisotropy and on quantum fluctuations, which are left out. The Curie–Weiss temperature is −26 K for these classical spins."]}, "run_times": {"this_property": ["r²SCAN+rVV10 single point, 14 runs (spin-polarised): from 8 s to 30 s (both of those: 32 atoms, 12 k-points) on 16 vCPUs, summing to 4.2 min.", "UppASD, classical Heisenberg Monte Carlo temperature scan with the model's ground state (2 spins and 4 couplings per cell, supercells of some thousands of spins): 24 s on 16 vCPUs (AMD EPYC).", "Together these used 73 vCPU-minutes."]}}